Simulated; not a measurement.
{"formula": "Ba2MgGa3Sn4", "space_group": "P-4m2", "property": "electric field gradients and quadrupole couplings", "method": {"name": "r²SCAN", "program": "dft", "known_error": "In our tests on 74 crystals, 83 quadrupole couplings of various elements lay typically 10% from the measured ones, and within 25% four times in five, though small ones can be far off."}, "notes": ["The gradients are for atoms at rest. Vzz is the tensor's principal value of largest size. A coupling is the size of eQVzz/h, for the isotope's tabulated quadrupole moment Q (Stone, IAEA, INDC(NDS)-0833, 2021). A site's number counts its element's sites in the structure's order.", "Spin–orbit coupling is left out, which can move the gradients at and beside Sn. In our tests it moved some heavy elements' by next to nothing, and Bi's in Bi₂Se₃ by over half.", "The remaining notes are on the crystal's structure and ground state.", "r²SCAN puts grey tin, the reference for Sn, about 0.1 eV per atom too far below white tin, the metal (against the real difference in Mehl et al., arXiv:2010.07168). So a metal's formation energy can be about 0.1 eV too high for each Sn atom, as our fit to measured intermetallics also finds, with a wide scatter. That changes its energy above the hull only where elemental Sn is a competing phase."], "caution": "Some of these results are doubtful; see the notes after them.", "values": {"sites": {"Ba": {"Vzz_1e21_V_per_m2": 1.48, "asymmetry": 0.26, "isotope": "137Ba", "quadrupole_coupling_size_MHz": 8.43, "highest_NQR_line_MHz": 4.26}, "Mg": {"Vzz_1e21_V_per_m2": -0.25, "asymmetry": 0.0, "isotope": "25Mg", "quadrupole_coupling_size_MHz": 1.21, "highest_NQR_line_MHz": 0.362}, "Ga1": {"Vzz_1e21_V_per_m2": -4.86, "asymmetry": 0.0, "Vzz_axis": "along c", "isotope": "69Ga", "quadrupole_coupling_size_MHz": 20.1, "highest_NQR_line_MHz": 10.1}, "Ga2": {"Vzz_1e21_V_per_m2": -2.43, "asymmetry": 0.13, "Vzz_axis": "along c (towards a neighbouring Sn)", "isotope": "69Ga", "quadrupole_coupling_size_MHz": 10.1, "highest_NQR_line_MHz": 5.05}, "Sn1": {"Vzz_1e21_V_per_m2": -17.4, "asymmetry": 0.0}, "Sn2": {"Vzz_1e21_V_per_m2": -18.0, "asymmetry": 0.0}, "Sn3": {"Vzz_1e21_V_per_m2": -16.0, "asymmetry": 0.47}}}, "structure": {"cell": {"a": 5.059, "c": 10.882}, "sites": [["Ba", "2g", 0, 0.5, 0.2506], ["Mg", "1a", 0, 0, 0], ["Ga", "1b", 0.5, 0.5, 0], ["Ga", "2g", 0, 0.5, 0.6196], ["Sn", "1c", 0.5, 0.5, 0.5], ["Sn", "1d", 0, 0, 0.5], ["Sn", "2g", 0, 0.5, 0.8692]], "relaxed_in": "r²SCAN", "starting_structure": "a calculated one from the Alexandria database"}, "ground_state": {"method": "r²SCAN", "program": "dft", "energy_above_hull_meV_per_atom": 47, "magnetic_order": "none"}, "notes_on_the_results": {"notes": ["By Löwdin's projections, Ga1's p orbital along the axis of Vzz holds 0.75 electrons, and the two across it 0.67 each on average; Ga2's p orbital along the axis of Vzz holds 0.74 electrons, and the two across it 0.71 each on average. These counts move charge from anions to cations, so they compare only between sites with like neighbours, and to about 0.03 electron. In our tests an imbalance of under 0.2 electron followed the gradient poorly.", "At Ba, Mg, Sn1, Sn2 and Sn3, a coarser mesh of k-points may change the gradient by up to a quarter, or by 0.04 × 10²¹ V/m² where it is small."]}, "run_times": {"this_property": ["r²SCAN single point with electric field gradients (10 atoms, 1,440 k-points): 28 s on 16 vCPUs (AMD EPYC).", "r²SCAN single point with electric field gradients (10 atoms, 648 k-points): 49 s on 4 vCPUs (AMD EPYC).", "r²SCAN single point (10 atoms, 294 k-points): 41 s on 4 vCPUs (AMD EPYC).", "Together these used 13 vCPU-minutes."]}}